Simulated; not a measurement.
{"material": "amorphous SiO₂/largely crystalline HfO₂ with an oxide layer of 50% Sn and 50% Te", "family": "dipole layers between amorphous silica and largely crystalline hafnia", "design": {"dopant": "Sn", "codopant": "Te", "share": 50}, "added_cations_1e14_per_cm2": {"Sn": 3.63, "Te": 3.63}, "method": "Learned potentials made this structure. NEP89 quenched the two films, and PET-MAD relaxed them, and then, with every mass set to 25 u, melted the middle of the stack at 5000 K, held it at 3200 K for 4.5 ps, cooled it to 1400 K in 9 ps and then to 100 K, and relaxed it. r²SCAN at 500 eV (PAW, Γ point, dipole correction) then relaxed it for up to 12 steps, towards 0.12 eV/Å. Atoms tagged 0 stayed where the potentials put them, and those tagged 2 moved as one body. The undoped stacks' and crystalline oxides' values were calculated beforehand in the DFT code, with the same PAW files. A threshold shift is the vacuum step of a blank, which is the same stack with a layer of HfO₂, less this stack's.", "check_against_measurements": "This method missed its check: for six elements, differences between mean shifts were 0.32 V off, where 0.25 was allowed and predicting no change gives 0.44. That supports a large change's direction, and not its size. The other quantities are unchecked. No measured shift was compared for Sn. No measured shift was compared for Te.", "limits": "There is no silicon channel, gate metal or fixed charge, and the layer was put at the interface by hand. The potentials have no explicit long-range electrostatics. PET-MAD's energies favour large dipoles more than r²SCAN's do, so it probably exaggerates differences between layers. The slab's free faces can set its gap. The melt's height is fixed by an assumed volume for each oxide, which the added thickness mostly repeats.", "note": "This is one small glass. Its step scatters from glass to glass by 0.6 to 1.2 V, depending on the layer, so only the mean of many is a prediction. A state's shares are as the DFT code divides it among the atoms, and another division would give other shares.", "zero_of_the_shifts": "The blank only adds HfO₂ to HfO₂, which should shift nothing, yet its vacuum step lies 0.26 ± 0.05 V from that of the stack with no layer, for an unknown cause. So the zero of these shifts is unsure by about that much, and those from the blank were mostly more negative than the measured ones.", "threshold_shift_of_all_cells_V": {"mean": -0.39, "standard_error": 0.078, "cells": 126, "mean_from_the_stack_with_no_layer": -0.134}, "r2SCAN": {"vacuum_step_hafnia_less_silica_eV": -0.85, "slab_gap_eV": 3.286, "highest_filled_state_shares": {"O": 0.73, "Si": 0.02, "Hf": 0.01, "Te": 0.24, "Sn": 0.0}, "lowest_empty_state_shares": {"O": 0.59, "Si": 0.03, "Hf": 0.04, "Te": 0.03, "Sn": 0.31}, "threshold_shift_V": -0.44, "largest_force_left_eV_per_angstrom": 0.151, "dopants": {"Sn": {"effective_coordination_number": 4.91, "oxygen_bond_angstrom": 2.023, "share_of_its_oxygens_on_Si": 0.24, "share_of_its_oxygens_on_Hf": 0.71}, "Te": {"effective_coordination_number": 3.52, "oxygen_bond_angstrom": 1.946, "share_of_its_oxygens_on_Si": 0.33, "share_of_its_oxygens_on_Hf": 0.53}}, "Si_O_Si_bridges": 42, "oxygens_on_one_Si": 12, "O_O_bonds": 0}, "structure_from_the_learned_potentials": {"cell_angstrom": [10.5, 10.5, 30.0], "elements": "O O O Si O Si Si Si Si O O O Si O O Si O O Si O Si O O Si O Si O Si O Si O O O O O Si O O Si O Si O O O O O O Si O O O O O O O Si O Si Si Si Si O Si O O O O O Si O O O O Hf O Hf Hf O O O O O O O O O Hf Hf O O O Hf O Hf O O O O Hf O Hf O O O Hf O Hf Hf O O O O Hf Hf Hf O Hf Hf O Hf O O O Hf Hf Hf O O O Hf O Hf O O O O O O O O Hf O O O Te O Te O O Te O Sn O Sn O O O O Te Sn O O Sn O O O O O", "tags": "101001111001011111000011000010001111110101010010000100011110101101010100221221221222211121211122222122112111212212211112111122121221112121111222111111111111111111111111", "positions_angstrom": [[9.423, 0.565, 15.002], [8.64, 5.703, 7.726], [1.874, 9.754, 9.416], [5.654, 4.928, 6.916], [6.681, 10.021, 9.025], [5.475, 0.537, 9.079], [0.342, 3.504, 13.495], [10.349, 5.471, 9.917], [1.948, 3.43, 9.726], [6.353, 4.644, 8.362], [8.553, 8.902, 7.608], [10.442, 3.98, 15.035], [1.719, 0.686, 8.707], [7.895, 0.665, 11.803], [9.787, 8.824, 16.984], [8.972, 9.971, 11.661], [4.289, 9.912, 8.927], [10.306, 10.313, 12.47], [2.967, 1.622, 6.138], [2.766, 3.223, 5.827], [8.082, 9.222, 9.105], [2.188, 3.916, 8.196], [7.762, 7.751, 9.896], [0.124, 0.438, 13.924], [8.873, 7.211, 5.579], [7.969, 4.474, 8.573], [9.904, 9.843, 5.567], [2.728, 4.519, 6.78], [9.567, 3.886, 12.573], [0.227, 0.651, 6.108], [0.451, 7.987, 6.948], [4.494, 1.259, 5.644], [7.113, 3.232, 11.729], [9.215, 9.894, 10.045], [8.851, 4.688, 9.889], [3.148, 8.754, 9.259], [1.518, 1.866, 9.784], [1.759, 1.383, 16.68], [8.563, 2.838, 6.185], [1.114, 9.986, 14.818], [8.208, 5.837, 6.155], [5.611, 1.335, 10.515], [2.876, 1.287, 7.732], [5.996, 1.323, 13.234], [8.455, 3.114, 7.799], [5.592, 3.574, 6.051], [9.988, 6.688, 10.923], [9.53, 8.482, 6.394], [0.432, 0.506, 7.723], [6.58, 5.996, 6.108], [1.726, 0.815, 5.446], [5.754, 8.925, 13.111], [4.114, 5.325, 7.042], [0.811, 6.047, 8.734], [7.326, 1.817, 5.77], [8.455, 7.153, 11.276], [3.724, 5.659, 12.373], [5.72, 3.029, 17.293], [3.138, 4.191, 12.296], [1.43, 6.865, 7.482], [6.628, 1.666, 11.763], [1.761, 5.754, 6.331], [7.991, 4.316, 12.617], [0.749, 4.248, 10.423], [8.563, 4.352, 5.499], [4.094, 3.162, 13.108], [5.712, 1.647, 7.883], [4.152, 4.677, 20.195], [5.797, 2.002, 6.312], [8.509, 8.492, 12.214], [2.737, 7.598, 8.113], [9.898, 2.016, 5.804], [8.145, 3.16, 22.741], [9.618, 10.159, 24.126], [1.524, 1.458, 20.871], [9.62, 3.159, 24.126], [1.781, 8.409, 23.022], [6.621, 8.302, 20.828], [0.414, 4.907, 24.493], [2.894, 6.659, 22.738], [9.779, 2.311, 16.854], [5.615, 6.661, 22.544], [8.473, 1.411, 24.554], [3.222, 4.909, 24.552], [8.142, 6.662, 22.742], [4.16, 8.429, 20.457], [5.353, 3.17, 20.555], [0.003, 0.144, 16.742], [0.413, 8.41, 24.496], [6.391, 6.165, 18.772], [5.614, 10.16, 22.545], [0.266, 10.286, 20.421], [4.394, 2.137, 17.503], [10.484, 6.866, 20.432], [0.368, 3.159, 22.538], [5.662, 1.409, 24.501], [2.896, 3.16, 22.737], [8.474, 8.412, 24.554], [4.368, 3.158, 24.128], [8.066, 4.94, 17.028], [7.031, 1.411, 23.03], [3.221, 1.41, 24.551], [8.987, 6.73, 18.93], [6.963, 10.233, 18.958], [7.033, 4.91, 23.028], [8.959, 3.163, 19.154], [5.262, 6.691, 20.348], [5.474, 10.002, 20.366], [0.365, 10.158, 22.539], [6.735, 4.853, 20.907], [0.366, 6.66, 22.539], [8.474, 4.912, 24.553], [8.462, 8.668, 18.402], [7.029, 8.411, 23.031], [1.783, 4.908, 23.022], [6.72, 1.454, 20.933], [2.693, 8.391, 18.855], [0.107, 3.198, 20.496], [4.292, 1.471, 20.326], [4.365, 10.159, 24.129], [1.487, 8.476, 20.845], [1.421, 10.141, 18.712], [1.532, 4.924, 20.863], [2.493, 5.153, 18.975], [1.782, 1.41, 23.022], [9.618, 6.66, 24.125], [9.481, 8.694, 20.295], [5.663, 4.909, 24.498], [3.258, 7.98, 13.54], [4.366, 6.658, 24.128], [5.617, 3.159, 22.544], [3.04, 9.264, 15.051], [3.849, 6.693, 18.746], [4.041, 10.11, 18.689], [3.22, 8.409, 24.55], [2.651, 8.562, 16.823], [0.413, 1.41, 24.493], [1.219, 3.369, 18.826], [7.754, 5.878, 12.076], [2.344, 4.7, 16.986], [8.051, 4.98, 19.276], [2.893, 10.16, 22.738], [8.142, 10.16, 22.741], [5.661, 8.409, 24.503], [3.011, 1.228, 18.744], [5.885, 6.97, 14.967], [4.583, 1.846, 14.376], [6.858, 2.294, 16.375], [7.059, 8.048, 17.007], [4.54, 7.441, 12.261], [3.176, 3.658, 10.753], [6.404, 6.15, 16.746], [1.28, 6.775, 18.897], [8.055, 1.406, 19.412], [1.68, 4.223, 13.005], [3.475, 8.023, 10.664], [0.687, 1.929, 13.577], [9.52, 5.019, 20.698], [6.509, 8.823, 14.888], [1.07, 3.268, 16.766], [9.435, 0.207, 18.544], [6.442, 3.129, 18.796], [8.456, 3.385, 15.803], [5.317, 4.476, 16.695], [9.503, 1.377, 20.842], [7.567, 4.15, 14.183], [3.351, 0.559, 13.949], [5.0, 9.686, 15.627]]}, "structure_after_r2SCAN": {"cell_angstrom": [10.5, 10.5, 30.0], "elements": "O O O Si O Si Si Si Si O O O Si O O Si O O Si O Si O O Si O Si O Si O Si O O O O O Si O O Si O Si O O O O O O Si O O O O O O O Si O Si Si Si Si O Si O O O O O Si O O O O Hf O Hf Hf O O O O O O O O O Hf Hf O O O Hf O Hf O O O O Hf O Hf O O O Hf O Hf Hf O O O O Hf Hf Hf O Hf Hf O Hf O O O Hf Hf Hf O O O Hf O Hf O O O O O O O O Hf O O O Te O Te O O Te O Sn O Sn O O O O Te Sn O O Sn O O O O O", "tags": "101001111001011111000011000010001111110101010010000100011110101101010100221221221222211121211122222122112111212212211112111122121221112121111222111111111111111111111111", "positions_angstrom": [[9.24, 1.159, 14.821], [8.64, 5.703, 7.726], [1.914, 9.76, 9.411], [5.654, 4.928, 6.916], [6.681, 10.021, 9.025], [5.454, 0.51, 9.02], [0.209, 3.858, 13.323], [10.33, 5.489, 9.913], [1.924, 3.419, 9.722], [6.353, 4.644, 8.362], [8.553, 8.902, 7.608], [10.276, 4.427, 14.82], [1.719, 0.686, 8.707], [7.709, 0.711, 11.769], [9.565, 9.44, 16.793], [8.864, 10.094, 11.622], [4.301, 9.897, 8.698], [10.157, 10.577, 12.412], [2.967, 1.622, 6.138], [2.766, 3.223, 5.827], [8.082, 9.222, 9.105], [2.188, 3.916, 8.196], [7.773, 7.771, 9.85], [-0.06, 0.875, 13.782], [8.873, 7.211, 5.579], [7.969, 4.474, 8.573], [9.904, 9.843, 5.567], [2.728, 4.519, 6.78], [9.423, 4.126, 12.402], [0.227, 0.651, 6.108], [0.451, 7.987, 6.948], [4.494, 1.259, 5.644], [7.022, 3.31, 11.533], [9.173, 9.973, 10.027], [8.831, 4.715, 9.886], [3.197, 8.787, 9.188], [1.492, 1.858, 9.777], [1.687, 2.033, 16.421], [8.563, 2.838, 6.185], [0.914, 10.467, 14.724], [8.208, 5.837, 6.155], [5.479, 1.343, 10.433], [2.876, 1.287, 7.732], [5.775, 1.615, 13.106], [8.455, 3.114, 7.799], [5.592, 3.574, 6.051], [9.964, 6.709, 10.924], [9.53, 8.482, 6.394], [0.432, 0.506, 7.723], [6.58, 5.996, 6.108], [1.726, 0.815, 5.446], [5.536, 9.335, 12.742], [4.114, 5.325, 7.042], [0.811, 6.047, 8.734], [7.326, 1.817, 5.77], [8.437, 7.224, 11.241], [3.406, 5.972, 11.865], [5.522, 3.71, 17.064], [3.006, 4.477, 12.193], [1.43, 6.865, 7.482], [6.483, 1.76, 11.651], [1.761, 5.754, 6.331], [7.833, 4.435, 12.434], [0.705, 4.235, 10.388], [8.563, 4.352, 5.499], [4.011, 3.734, 13.248], [5.712, 1.647, 7.883], [3.816, 5.368, 19.931], [5.797, 2.002, 6.312], [8.488, 8.581, 12.168], [2.737, 7.598, 8.113], [9.898, 2.016, 5.804], [7.814, 3.899, 22.469], [9.288, 10.898, 23.854], [1.183, 2.187, 20.603], [9.29, 3.898, 23.854], [1.45, 9.148, 22.75], [6.322, 9.012, 20.537], [0.084, 5.646, 24.221], [2.564, 7.398, 22.466], [9.671, 2.858, 16.713], [5.284, 7.4, 22.272], [8.142, 2.15, 24.282], [2.891, 5.648, 24.28], [7.812, 7.402, 22.47], [3.868, 9.166, 20.198], [5.037, 3.899, 20.297], [-0.143, 0.723, 16.6], [0.083, 9.149, 24.224], [6.096, 6.857, 18.447], [5.283, 10.899, 22.273], [-0.039, 10.986, 20.155], [4.181, 2.836, 17.292], [10.181, 7.545, 20.154], [0.037, 3.898, 22.266], [5.332, 2.148, 24.229], [2.566, 3.899, 22.465], [8.143, 9.151, 24.282], [4.037, 3.897, 23.856], [7.899, 5.533, 16.738], [6.701, 2.15, 22.758], [2.89, 2.149, 24.279], [8.681, 7.408, 18.667], [6.651, 10.913, 18.689], [6.702, 5.65, 22.756], [8.64, 3.837, 18.88], [4.993, 7.405, 20.065], [5.172, 10.726, 20.103], [0.034, 10.897, 22.267], [6.4, 5.623, 20.642], [0.035, 7.399, 22.267], [8.144, 5.651, 24.281], [8.164, 9.335, 18.14], [6.699, 9.15, 22.759], [1.453, 5.647, 22.75], [6.425, 2.187, 20.642], [2.412, 9.089, 18.631], [-0.215, 3.885, 20.226], [4.009, 2.178, 20.052], [4.034, 10.898, 23.857], [1.19, 9.208, 20.571], [1.121, 10.842, 18.412], [1.198, 5.677, 20.59], [2.19, 5.874, 18.727], [1.452, 2.149, 22.75], [9.288, 7.399, 23.853], [9.186, 9.38, 20.028], [5.332, 5.648, 24.226], [3.139, 8.242, 13.433], [4.035, 7.397, 23.856], [5.287, 3.898, 22.272], [2.837, 9.696, 14.782], [3.557, 7.404, 18.528], [3.753, 10.835, 18.386], [2.89, 9.148, 24.278], [2.47, 9.179, 16.592], [0.083, 2.15, 24.221], [0.873, 4.151, 18.55], [7.603, 5.998, 11.938], [2.193, 5.333, 16.756], [7.745, 5.659, 19.023], [2.562, 10.899, 22.466], [7.812, 10.9, 22.469], [5.331, 9.148, 24.231], [2.789, 1.963, 18.426], [5.824, 7.494, 14.619], [4.415, 2.194, 14.275], [6.716, 2.817, 16.381], [6.858, 8.676, 16.64], [4.482, 7.596, 12.255], [3.109, 3.62, 10.804], [6.262, 6.755, 16.434], [0.982, 7.5, 18.614], [7.753, 2.076, 19.118], [1.556, 4.597, 12.911], [3.701, 8.248, 10.617], [0.584, 2.298, 13.356], [9.192, 5.707, 20.443], [6.348, 9.364, 14.494], [0.923, 3.891, 16.517], [9.117, 0.844, 18.288], [6.134, 3.984, 18.573], [8.295, 3.844, 15.665], [5.188, 5.076, 16.28], [9.178, 2.064, 20.557], [7.37, 4.288, 13.98], [3.109, 1.033, 13.727], [4.82, 10.169, 15.248]]}, "run_times": ["melt and quench of 2 cells with the learned potential PET-MAD, 64 runs (168 atoms): 2,907 to 5,144 s each on 4 vCPUs (AMD EPYC).", "r²SCAN relaxation, 128 runs (168 atoms): 144 to 926 s each on 16 vCPUs (AMD EPYC, Intel Xeon).", "HSE06 single point, 4 runs (168 atoms): 432 to 620 s each on 16 vCPUs (AMD EPYC)."]}